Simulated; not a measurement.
{"formula": "CuP2S6", "space_group": "C2/c", "property": "orbital make-up of the electronic states", "method": {"name": "r²SCAN, with Löwdin's projections of the states", "program": "our DFT code", "known_error": "In our tests on 61 crystals, our DFT code and VASP agreed within 0.05 eV on a centre and 1 point on a share nine times in ten, but another choice of orbitals often changes a share by 10 to 60% of itself, and typically moves a centre by 0.1 eV, or by 0.3 for an early metal's d and 0.7 for a metal's p."}, "notes": ["Our DFT code projects the states on free atoms' orbitals, made orthogonal by Löwdin's method, and our own script averages over energy, so counts and shares are approximate.", "A shell's centre is the mean energy of the middle 80% of its filled states, over all its element's atoms, and its marks are the means around their 10% and 90% points. Its count includes its share of the bonds, so a formally empty shell has one too.", "Energies are from the Fermi level, and states are counted down to −12 eV, or −17 for P 3p and S 3p. A shell may have gaps between its marks, so its centre is a mean and needn't be a level. Weight in a distant band can pull a mark far out, and the centre too.", "Densities of states are of both spins, and are converged to about 5%, except beside narrow peaks and in dips. Those at the Fermi level are averaged over about 0.1 eV, so beside a steep edge they take in its tail.", "The rest of the states lies in shells that aren't named, such as most elements' outer s, or in no orbital, as between the atoms. Most metals' empty p shells aren't projected on, so their neighbours' counts and shares take in part of that weight."], "caution": "The crystal's structure or ground state is in some doubt; see the notes after the results.", "structure": {"cell": {"a": 12.153, "b": 12.452, "c": 5.643, "beta": 116.14}, "sites": [["Cu", "4e", 0, 0.21, 0.25], ["P", "8f", 0.2196, 0.4154, 0.298], ["S", "8f", 0.1002, 0.0934, 0.5946], ["S", "8f", 0.13, 0.2845, 0.1049], ["S", "8f", 0.154, 0.4372, 0.5874]], "relaxed_in": "r²SCAN", "starting_structure": "a calculated one from the Alexandria database"}, "values": {"filled_shells": {"Cu 3d": {"electrons_per_atom": 9.6, "centre_eV": -2.04, "lower_mark_eV": -3.4, "upper_mark_eV": -0.5}, "P 3p": {"electrons_per_atom": 2.8, "centre_eV": null, "lower_mark_eV": null, "upper_mark_eV": -3.3}, "S 3p": {"electrons_per_atom": 4.5, "centre_eV": -2.93, "lower_mark_eV": -7.0, "upper_mark_eV": -0.5}}, "states_at_the_fermi_level_per_eV_per_atom": 0.46, "mean_states_per_eV_per_atom_in_ranges_from_the_fermi_level": {"−1.5 to 0 eV": 0.82, "−0.3 to 0 eV": 0.73, "0 to 0.3 eV": 0.37, "0 to 1.5 eV": 0.074}, "shares_at_the_fermi_level_percent": {"S 3p": 74, "Cu 3d": 21, "P 3p": 1, "the rest": 4}, "states_at_the_fermi_level_per_eV_per_atom_of_its_element": {"Cu 3d": 0.89, "P 3p": 0.025, "S 3p": 0.51}}, "ground_state": {"method": "r²SCAN", "program": "our DFT code", "energy_above_hull_meV_per_atom": 89, "magnetic_order": "antiferromagnetic", "kind_of_order_is_decided_in_this_method": false}, "notes_on_the_results": {"notes": ["Part of P 3p lies far down, among the s bands, which pull its lower mark down to −13.7 eV, and can pull its centre too, which comes out at −7.83 eV, so neither is given as a value.", "Within 1.5 eV of the Fermi level the density of states, per eV and atom and averaged over about 0.1 eV, is highest (1.23) at −0.45 eV. It stays above half of that from −0.68 to −0.08 eV. Within 1.5 eV of the Fermi level it is lowest (0.000) at +1.30 eV.", "The remaining notes are on the crystal's structure and ground state.", "The magnetic order is undecided, since the lowest states are too close to rank with confidence. DFT often gives a metal weak moments that the real one lacks, so this one's may not be real."]}, "run_times": {"this_property": ["Our DFT code, r²SCAN single point with density of states (36 atoms, 84 k-points, 432-point k-mesh for the density of states, spin-polarised): 6.4 min on 16 vCPUs (AMD EPYC)."]}}